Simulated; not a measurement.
{"formula": "La2IrCuSn4", "space_group": "Amm2", "property": "plasma frequency and Fermi velocity", "method": {"name": "r²SCAN", "program": "The DFT code and BoltzTraP2 26.3.1", "known_error": "In our tests on 28 metals, its plasma frequencies missed the measured ones by 13% in the median and were mostly too high, most of all in the magnets Fe and FeSn, at 1.7 and 2.6 times the measured."}, "notes": ["BoltzTraP2 interpolated the bands from 484 irreducible k-points. The sums over the Fermi surface are at 300 K, without spin–orbit coupling. The plasma frequency is Drude's, unscreened. All electrons are taken to have one mean free path λ, which isn't calculated. Correlations that make electrons heavier are left out."], "values": {"plasma_frequency_eV": 3.25, "rms_fermi_velocity_1e5_m_per_s": 5.18, "resistivity_times_mean_free_path_1e-16_ohm_m2": 26.1, "lowest_plasma_frequency_eV": 2.13, "highest_plasma_frequency_eV": 3.97, "resistivity_times_mean_free_path_along_best_axis_1e-16_ohm_m2": 18.6, "resistivity_times_mean_free_path_along_worst_axis_1e-16_ohm_m2": 52.4}, "structure": {"cell": {"a": 4.657, "b": 4.545, "c": 18.753}, "sites": [["La", "2a", 0, 0, 0], ["La", "2b", 0.5, 0, 0.2237], ["Ir", "2a", 0, 0, 0.7963], ["Cu", "2b", 0.5, 0, 0.4398], ["Sn", "2a", 0, 0, 0.3678], ["Sn", "2a", 0, 0, 0.6594], ["Sn", "2b", 0.5, 0, 0.5732], ["Sn", "2b", 0.5, 0, 0.8648]], "relaxed_in": "r²SCAN", "starting_structure": "a calculated one from the Open Quantum Materials Database"}, "ground_state": {"method": "r²SCAN", "program": "dft", "energy_above_hull_meV_per_atom": 9, "magnetic_order": "none"}, "notes_on_the_results": {"notes": ["The plasma frequency is 3.97 eV along b, 3.36 along a and 2.13 along c, with a root mean square of 3.25. On their own k-mesh, these sums have 0.37 states per eV and atom at the Fermi level.", "The resistivity times λ is 18.6 × 10⁻¹⁶ Ω m² along b, 23.7 along a and 52.4 along c, with a harmonic mean of 26.1."]}, "run_times": {"this_property": ["r²SCAN single point with band energies (8 atoms, 280 k-points, bands at 79 k-points): 36 s on 4 vCPUs (AMD EPYC).", "r²SCAN single point with band energies, 4 runs (8 atoms, 280 k-points): from 18 s (bands at 192 k-points) to 36 s (bands at 320 k-points) on 16 vCPUs (AMD EPYC), summing to 1.8 min.", "BoltzTraP2, band interpolation and Boltzmann transport, 3 runs (8 atoms, 5 bands): from 3 s (192 irreducible k-points) to 4 s (484 irreducible k-points) on 4 vCPUs (AMD EPYC), summing to 11 s.", "Together these used 32 vCPU-minutes."]}}